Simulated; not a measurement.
{"series": "Responses to fields and strains: GaN with 12 Ca on cation sites and 6 X on cation sites, in a cell of 48 formula units, stress-free", "what_changes": "the element X", "about": "These values are gathered from the members' own records, and the series may have further members that aren't given here. A pair of members is compared in the methods that have both. The methods disagree on it if two put it in opposite orders, each by more than any stated margin, and it's otherwise too close to tell if one is within that margin. Signs are counted likewise. A percentage is null where the mean size is within the margin. Agreement between methods doesn't show that they're right.", "quantities": [{"quantity": "the wurtzite phase's static permittivity along c", "methods_and_checks": ["DFT, for one domain at 0 K, from structures that the learned potential PET-MAD proposed. Each functional has its own relaxations. Against measurements, the static permittivity of stress-free cells in r²SCAN+rVV10 had errors of +0 to +1% (2 values) in GaN."], "members": [{"member": "Nb", "r²SCAN+rVV10": 15.22, "r²SCAN": 16.09, "PBEsol": 15.89, "LDA": 15.1, "HSE06": 14.24}, {"member": "Ta", "r²SCAN+rVV10": 14.35, "r²SCAN": 14.83, "PBEsol": 14.99, "LDA": 14.34, "HSE06": 14.89}], "agreement": {"margin": 0.05, "all methods": {"on_each_member's_sign": {"agree": 2, "disagree": 0}, "on_each_pair's_order": {"agree": 0, "disagree": 1}}, "r²SCAN against r²SCAN+rVV10": {"on_each_member's_sign": {"agree": 2, "disagree": 0}, "on_each_pair's_order": {"agree": 1, "disagree": 0}, "mean_difference": 0.675, "mean_absolute_difference_as_percent_of_the_mean_size": 4.6, "mean_absolute_difference_in_changes_between_members_as_percent_of_their_mean_size": 44.8}, "PBEsol against r²SCAN+rVV10": {"on_each_member's_sign": {"agree": 2, "disagree": 0}, "on_each_pair's_order": {"agree": 1, "disagree": 0}, "mean_difference": 0.655, "mean_absolute_difference_as_percent_of_the_mean_size": 4.4, "mean_absolute_difference_in_changes_between_members_as_percent_of_their_mean_size": 3.4}, "LDA against r²SCAN+rVV10": {"on_each_member's_sign": {"agree": 2, "disagree": 0}, "on_each_pair's_order": {"agree": 1, "disagree": 0}, "mean_difference": -0.065, "mean_absolute_difference_as_percent_of_the_mean_size": 0.4, "mean_absolute_difference_in_changes_between_members_as_percent_of_their_mean_size": 12.6}, "HSE06 against r²SCAN+rVV10": {"on_each_member's_sign": {"agree": 2, "disagree": 0}, "on_each_pair's_order": {"agree": 0, "disagree": 1}, "mean_difference": -0.22, "mean_absolute_difference_as_percent_of_the_mean_size": 5.1, "mean_absolute_difference_in_changes_between_members_as_percent_of_their_mean_size": 174.7}}}, {"quantity": "the wurtzite phase's e33, in C/m²", "methods_and_checks": ["DFT, for one domain at 0 K, from structures that the learned potential PET-MAD proposed. Each functional has its own relaxations. This quantity wasn't checked against measurements in GaN."], "members": [{"member": "Nb", "r²SCAN+rVV10": 0.27, "r²SCAN": -0.07, "PBEsol": 0.44, "LDA": 0.61, "HSE06": -0.12}, {"member": "Ta", "r²SCAN+rVV10": 0.27, "r²SCAN": 0.06, "PBEsol": 0.43, "LDA": 0.57, "HSE06": 0.02}], "agreement": {"margin": 0.015, "all methods": {"on_each_member's_sign": {"agree": 1, "disagree": 1}, "on_each_pair's_order": {"agree": 0, "disagree": 1}}, "r²SCAN against r²SCAN+rVV10": {"on_each_member's_sign": {"agree": 1, "disagree": 1}, "on_each_pair's_order": {"agree": 0, "disagree": 0, "too_close_to_tell": 1}, "mean_difference": -0.275, "mean_absolute_difference_as_percent_of_the_mean_size": 101.9, "mean_absolute_difference_in_changes_between_members_as_percent_of_their_mean_size": null}, "PBEsol against r²SCAN+rVV10": {"on_each_member's_sign": {"agree": 2, "disagree": 0}, "on_each_pair's_order": {"agree": 0, "disagree": 0, "too_close_to_tell": 1}, "mean_difference": 0.165, "mean_absolute_difference_as_percent_of_the_mean_size": 61.1, "mean_absolute_difference_in_changes_between_members_as_percent_of_their_mean_size": null}, "LDA against r²SCAN+rVV10": {"on_each_member's_sign": {"agree": 2, "disagree": 0}, "on_each_pair's_order": {"agree": 0, "disagree": 0, "too_close_to_tell": 1}, "mean_difference": 0.32, "mean_absolute_difference_as_percent_of_the_mean_size": 118.5, "mean_absolute_difference_in_changes_between_members_as_percent_of_their_mean_size": null}, "HSE06 against r²SCAN+rVV10": {"on_each_member's_sign": {"agree": 1, "disagree": 1}, "on_each_pair's_order": {"agree": 0, "disagree": 0, "too_close_to_tell": 1}, "mean_difference": -0.32, "mean_absolute_difference_as_percent_of_the_mean_size": 118.5, "mean_absolute_difference_in_changes_between_members_as_percent_of_their_mean_size": null}}}, {"quantity": "the wurtzite phase's d33 with its plane clamped, in pm/V", "methods_and_checks": ["DFT, for one domain at 0 K, from structures that the learned potential PET-MAD proposed. Each functional has its own relaxations. This quantity wasn't checked against measurements in GaN."], "members": [{"member": "Nb", "r²SCAN+rVV10": 1.75, "r²SCAN": -0.5, "PBEsol": 2.82, "LDA": 3.76, "HSE06": -0.83}, {"member": "Ta", "r²SCAN+rVV10": 1.76, "r²SCAN": 0.41, "PBEsol": 2.76, "LDA": 3.59, "HSE06": 0.12}], "agreement": {"margin": 0.05, "all methods": {"on_each_member's_sign": {"agree": 1, "disagree": 1}, "on_each_pair's_order": {"agree": 0, "disagree": 1}}, "r²SCAN against r²SCAN+rVV10": {"on_each_member's_sign": {"agree": 1, "disagree": 1}, "on_each_pair's_order": {"agree": 0, "disagree": 0, "too_close_to_tell": 1}, "mean_difference": -1.8, "mean_absolute_difference_as_percent_of_the_mean_size": 102.6, "mean_absolute_difference_in_changes_between_members_as_percent_of_their_mean_size": null}, "PBEsol against r²SCAN+rVV10": {"on_each_member's_sign": {"agree": 2, "disagree": 0}, "on_each_pair's_order": {"agree": 0, "disagree": 0, "too_close_to_tell": 1}, "mean_difference": 1.03, "mean_absolute_difference_as_percent_of_the_mean_size": 59.0, "mean_absolute_difference_in_changes_between_members_as_percent_of_their_mean_size": null}, "LDA against r²SCAN+rVV10": {"on_each_member's_sign": {"agree": 2, "disagree": 0}, "on_each_pair's_order": {"agree": 0, "disagree": 0, "too_close_to_tell": 1}, "mean_difference": 1.92, "mean_absolute_difference_as_percent_of_the_mean_size": 109.4, "mean_absolute_difference_in_changes_between_members_as_percent_of_their_mean_size": null}, "HSE06 against r²SCAN+rVV10": {"on_each_member's_sign": {"agree": 1, "disagree": 1}, "on_each_pair's_order": {"agree": 0, "disagree": 0, "too_close_to_tell": 1}, "mean_difference": -2.11, "mean_absolute_difference_as_percent_of_the_mean_size": 120.2, "mean_absolute_difference_in_changes_between_members_as_percent_of_their_mean_size": null}}}, {"quantity": "the wurtzite phase's thickness coupling kt², in %", "methods_and_checks": ["DFT, for one domain at 0 K, from structures that the learned potential PET-MAD proposed. Each functional has its own relaxations. This quantity wasn't checked against measurements in GaN."], "members": [{"member": "Nb", "r²SCAN+rVV10": 0.4, "r²SCAN": 0.0, "PBEsol": 0.9, "LDA": 1.7, "HSE06": 0.1}, {"member": "Ta", "r²SCAN+rVV10": 0.4, "r²SCAN": 0.0, "PBEsol": 0.9, "LDA": 1.6, "HSE06": 0.0}], "agreement": {"margin": 0.15, "all methods": {"on_each_member's_sign": {"agree": 0, "disagree": 0, "too_close_to_tell": 2}, "on_each_pair's_order": {"agree": 0, "disagree": 0, "too_close_to_tell": 1}}, "r²SCAN against r²SCAN+rVV10": {"on_each_member's_sign": {"agree": 0, "disagree": 0, "too_close_to_tell": 2}, "on_each_pair's_order": {"agree": 0, "disagree": 0, "too_close_to_tell": 1}, "mean_difference": -0.4, "mean_absolute_difference_as_percent_of_the_mean_size": 100.0, "mean_absolute_difference_in_changes_between_members_as_percent_of_their_mean_size": null}, "PBEsol against r²SCAN+rVV10": {"on_each_member's_sign": {"agree": 2, "disagree": 0}, "on_each_pair's_order": {"agree": 0, "disagree": 0, "too_close_to_tell": 1}, "mean_difference": 0.5, "mean_absolute_difference_as_percent_of_the_mean_size": 125.0, "mean_absolute_difference_in_changes_between_members_as_percent_of_their_mean_size": null}, "LDA against r²SCAN+rVV10": {"on_each_member's_sign": {"agree": 2, "disagree": 0}, "on_each_pair's_order": {"agree": 0, "disagree": 0, "too_close_to_tell": 1}, "mean_difference": 1.25, "mean_absolute_difference_as_percent_of_the_mean_size": 312.5, "mean_absolute_difference_in_changes_between_members_as_percent_of_their_mean_size": null}, "HSE06 against r²SCAN+rVV10": {"on_each_member's_sign": {"agree": 0, "disagree": 0, "too_close_to_tell": 2}, "on_each_pair's_order": {"agree": 0, "disagree": 0, "too_close_to_tell": 1}, "mean_difference": -0.35, "mean_absolute_difference_as_percent_of_the_mean_size": 87.5, "mean_absolute_difference_in_changes_between_members_as_percent_of_their_mean_size": null}}}, {"quantity": "the wurtzite phase's C33, in GPa", "methods_and_checks": ["DFT, for one domain at 0 K, from structures that the learned potential PET-MAD proposed. Each functional has its own relaxations. Against measurements, the stiffness of stress-free cells in r²SCAN+rVV10 had errors of −2 to +5% (5 values) in GaN."], "members": [{"member": "Nb", "r²SCAN+rVV10": 156.0, "r²SCAN": 146.0, "PBEsol": 157.0, "LDA": 163.0, "HSE06": 142.0}, {"member": "Ta", "r²SCAN+rVV10": 154.0, "r²SCAN": 152.0, "PBEsol": 157.0, "LDA": 160.0, "HSE06": 156.0}], "agreement": {"margin": 1.5, "all methods": {"on_each_member's_sign": {"agree": 2, "disagree": 0}, "on_each_pair's_order": {"agree": 0, "disagree": 1}}, "r²SCAN against r²SCAN+rVV10": {"on_each_member's_sign": {"agree": 2, "disagree": 0}, "on_each_pair's_order": {"agree": 0, "disagree": 1}, "mean_difference": -6.0, "mean_absolute_difference_as_percent_of_the_mean_size": 3.9, "mean_absolute_difference_in_changes_between_members_as_percent_of_their_mean_size": 400.0}, "PBEsol against r²SCAN+rVV10": {"on_each_member's_sign": {"agree": 2, "disagree": 0}, "on_each_pair's_order": {"agree": 0, "disagree": 0, "too_close_to_tell": 1}, "mean_difference": 2.0, "mean_absolute_difference_as_percent_of_the_mean_size": 1.3, "mean_absolute_difference_in_changes_between_members_as_percent_of_their_mean_size": 100.0}, "LDA against r²SCAN+rVV10": {"on_each_member's_sign": {"agree": 2, "disagree": 0}, "on_each_pair's_order": {"agree": 1, "disagree": 0}, "mean_difference": 6.5, "mean_absolute_difference_as_percent_of_the_mean_size": 4.2, "mean_absolute_difference_in_changes_between_members_as_percent_of_their_mean_size": 50.0}, "HSE06 against r²SCAN+rVV10": {"on_each_member's_sign": {"agree": 2, "disagree": 0}, "on_each_pair's_order": {"agree": 0, "disagree": 1}, "mean_difference": -6.0, "mean_absolute_difference_as_percent_of_the_mean_size": 5.2, "mean_absolute_difference_in_changes_between_members_as_percent_of_their_mean_size": 800.0}}}]}